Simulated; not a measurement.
{"formula": "LiBaCeBr6", "space_group": "P-31c", "property": "magnetic ground state among collinear orders", "method": {"name": "r²SCAN+U (U = 1 eV on Ce)", "program": "dft", "known_error": "On oxides and halides of Ce and uranium we have tested it on only two measured magnets, which are too few to give its error."}, "notes": ["The moments are spins alone, and a site's is that within a sphere whose radius is about 0.4 of its atom's shortest bond.", "The electrons with a U may settle in several states, and this is the lowest that a search found in this cell. The moment on Ce is the spin alone, without the orbital moment, which opposes the spin and is usually larger.", "In our tests on UO₂, CeO₂ and CeF₃, the gap in r²SCAN+U was about 1 to 3 eV too narrow (against the measured gaps in Chen and Kaltsoyannis, J. Phys. Chem. C 126, 11426, 2022; Lukens et al., Chemical Science, 2023; and Itoh et al., Journal of Luminescence, 2009)."], "caution": "Some of these results are doubtful; see the notes after them.", "values": {"magnetic_order": "ferromagnetic", "kind_of_order_is_decided_in_this_method": false, "net_moment_μB_per_formula_unit": 1.0, "magnetisation_T": 0.036, "site_moments_μB": {"Ce": 1.01}}, "structure": {"cell": {"a": 7.309, "c": 14.013}, "sites": [["Li", "2c", "1/3", "2/3", 0.25], ["Ba", "2b", 0, 0, 0], ["Ce", "2d", "2/3", "1/3", 0.25], ["Br", "12i", 0.0146, 0.3682, 0.1339]], "relaxed_in": "r²SCAN+U (U = 1 eV on Ce)", "starting_structure": "a calculated one from the Alexandria database"}, "ground_state": {"method": "r²SCAN+U", "program": "dft", "energy_above_hull_meV_per_atom": 45}, "notes_on_the_results": {"notes": ["The magnetic order is undecided, since the lowest states are too close to rank with confidence. One of them has opposed spins and no net moment, and the values are for another. The spins lie 7.3 Å or more apart and hardly couple, so they would be paramagnetic at all but the lowest temperatures.", "This is the lowest state found from seven collinear starts. With the full k-points, and relaxed only where that promised a gain, the best other state, in which the share of Ce–Ce pairs that are opposed is none at 7.31 Å and all at 8.18 Å, lies within 0.1 meV per Ce of it."]}}